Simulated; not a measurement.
{"formula": "Mn4AuGaC2", "space_group": "P-6m2", "property": "electric field gradients and quadrupole couplings", "method": {"name": "r²SCAN", "program": "dft", "known_error": "These runs use the DFT code's usual PAW data, as the ground state did."}, "notes": ["The gradients are for atoms at rest. Vzz is the tensor's principal value of largest size. A coupling is the size of eQVzz/h, for the isotope's tabulated quadrupole moment Q (Stone, IAEA, INDC(NDS)-0833, 2021). A site's number counts its element's sites in the structure's order.", "Spin–orbit coupling is left out, which can move the gradients at and beside Au. In our tests it moved some heavy elements' by next to nothing, and Bi's in Bi₂Se₃ by over half.", "The gradients are those of the magnetic state, whose order, uneven filling of the orbitals or slight distortion can give a site a gradient or an asymmetry that the structure's symmetry forbids. Where it makes a site's atoms differ, the largest is given. An NQR line leaves out the hyperfine field of that order, which would split it.", "The remaining notes are on the crystal's structure and ground state.", "r²SCAN can give a metal moments that are too large, or that the real one lacks, and can choose the wrong order."], "caution": "Some of these results are doubtful; see the notes after them.", "values": {"sites": {"Mn1": {"Vzz_1e21_V_per_m2": -0.87, "asymmetry": 0.0, "isotope": "55Mn", "quadrupole_coupling_size_MHz": 6.98, "highest_NQR_line_MHz": 2.09}, "Mn2": {"Vzz_1e21_V_per_m2": 0.46, "asymmetry": 0.0, "isotope": "55Mn", "quadrupole_coupling_size_MHz": 3.66, "highest_NQR_line_MHz": 1.1}, "Au": {"Vzz_1e21_V_per_m2": -17.3, "asymmetry": 0.0, "Vzz_axis": "along c", "isotope": "197Au", "quadrupole_coupling_size_MHz": 229, "highest_NQR_line_MHz": 115}, "Ga": {"Vzz_1e21_V_per_m2": -10.3, "asymmetry": 0.0, "isotope": "69Ga", "quadrupole_coupling_size_MHz": 42.5, "highest_NQR_line_MHz": 21.2}, "C": {"Vzz_1e21_V_per_m2": 0.37, "asymmetry": 0.0}}}, "structure": {"cell": {"a": 2.92, "c": 12.78}, "sites": [["Mn", "2g", 0, 0, 0.3395], ["Mn", "2h", "1/3", "2/3", 0.1736], ["Au", "1a", 0, 0, 0], ["Ga", "1d", "1/3", "2/3", 0.5], ["C", "2i", "2/3", "1/3", 0.2563]], "relaxed_in": "r²SCAN", "starting_structure": "a calculated one from the Open Quantum Materials Database"}, "ground_state": {"method": "r²SCAN", "program": "dft", "energy_above_hull_meV_per_atom": 72, "magnetic_order": "antiferromagnetic"}, "notes_on_the_results": {"notes": ["By Löwdin's projections in the DFT code, Au's d orbitals hold 9.69 electrons, and dxy + dx²−y² − (dxz + dyz)/2 − dz² is +0.04, with z along the axis of Vzz. These counts move charge from anions to cations, so they compare only between sites with like neighbours, and to about 0.03 electron. A positive imbalance makes Vzz more positive, but uneven p orbitals, which aren't counted, often outweigh it.", "The gradient at Au is less sure than the known error says. Those of linear gold(I) were 11 to 38% too small, and those of square-planar gold(III) up to 1.9 mm/s off, most of all where the measured one is near zero.", "At Mn1, Mn2, Ga and C, a coarser mesh of k-points may change the gradient by up to a quarter, or by 0.04 × 10²¹ V/m² where it is small."]}, "run_times": {"this_property": ["r²SCAN single point with electric field gradients (8 atoms, 5,488 k-points, spin-polarised): 2.2 min on 16 vCPUs (Intel Xeon).", "r²SCAN single point with electric field gradients on a coarser k-mesh as a check (8 atoms, 2,420 k-points, spin-polarised): 4.9 min on 4 vCPUs (Intel Xeon).", "r²SCAN single point (8 atoms, 1,156 k-points, spin-polarised): 38 s on 16 vCPUs (AMD EPYC).", "Together these used 64 vCPU-minutes."]}}